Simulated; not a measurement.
{"formula": "Si3C", "space_group": "P-4m2", "property": "core-level shift in X-ray photoemission", "of": {"line": "Si 2p", "reference": "silicon, in space group 227"}, "method": {"name": "r²SCAN without spin–orbit coupling, with a core electron lifted to the Fermi level on one atom in a supercell of 32 atoms, and the valence electrons relaxed (ΔSCF). Our own script subtracts the reference crystal's result", "program": "VASP 6.6.1, with our DFT code and pydefect 0.10.1 for a charged supercell's images", "known_error": "In our tests on 43 lines of metals it missed the measured shifts by 0.3 eV on average, and Pd's and Pt's in intermetallics were about 0.6 too high."}, "notes": ["The reference is counted from its valence band's top, so the shift is higher than it would be from its Fermi level, by up to its gap. The reference's hole is corrected for its periodic images, and that is subtracted with it.", "The sites of Si are numbered as the structure lists them, and a value without a site is the mean over its atoms.", "A positive shift is a higher binding energy than the reference's. The initial-state part is from the level's depth in the ground state, and the screening part is positive where the hole is screened less well than in the reference. Satellites, vibrations and surfaces are left out.", "The level's depth is from the crystal's own cell, and the screening part from two runs of the supercell with the same settings, with the hole and without. There the hole's atom is a species of its own, and the others may have softer PAW files.", "The reference was calculated at its measured structure."], "structure": {"cell": {"a": 3.429, "c": 5}, "sites": [["Si", "1a", 0, 0, 0], ["Si", "2g", 0, 0.5, 0.297], ["C", "1c", 0.5, 0.5, 0.5]], "relaxed_in": "r²SCAN", "starting_structure": "an ordered model of a disordered alloy, made by putting other elements into a structure from the Materials Project or the Crystallography Open Database and relaxing it with the learned potential PET-OMat"}, "values": {"binding_energy_from_the_fermi_level_eV": 99.31, "binding_energy_shift_eV": 0.52, "initial_state_part_eV": 0.47, "screening_part_eV": 0.04, "binding_energy_from_the_fermi_level_by_site_eV": {"Si1": 98.36, "Si2": 99.78}, "binding_energy_shift_by_site_eV": {"Si1": -0.43, "Si2": 0.99}, "initial_state_part_by_site_eV": {"Si1": -0.44, "Si2": 0.93}, "screening_part_by_site_eV": {"Si1": 0.01, "Si2": 0.06}, "counted_from": "the Fermi level", "reference_counted_from": "the valence band's top"}, "ground_state": {"method": "r²SCAN", "program": "our DFT code", "energy_above_hull_meV_per_atom": 412, "magnetic_order": "none"}, "notes_on_the_results": {"notes": ["The supercell has few carriers with which to screen the hole at Si1 and Si2, and its Fermi level rises by 0.3 eV, so the energy may be too high by up to that much."]}, "run_times": {"this_property": ["Our DFT code, r²SCAN DFPT permittivity and Born charges with their ground state (2 atoms, 9×9×9 k-mesh, further k-points of its own for the field's response): 3 s on 4 vCPUs (AMD EPYC).", "pydefect, image-charge correction: 2 s on 4 vCPUs (AMD EPYC).", "Its runs, timed or not, include those on its reference."]}}